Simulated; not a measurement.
{"formula": "Sr2PdPt3Bi4", "space_group": "P-4m2", "property": "orbital make-up of the electronic states", "method": {"name": "r²SCAN+rVV10, with Löwdin's projections of the states", "program": "our DFT code", "known_error": "In our tests on 61 crystals, our DFT code and VASP agreed within 0.05 eV on a centre and 1 point on a share nine times in ten, but another choice of orbitals often changes a share by 10 to 60% of itself, and typically moves a centre by 0.1 eV, or by 0.3 for an early metal's d and 0.7 for a metal's p."}, "notes": ["Our DFT code projects the states on free atoms' orbitals, made orthogonal by Löwdin's method, and our own script averages over energy, so counts and shares are approximate.", "A shell's centre is the mean energy of the middle 80% of its filled states, over all its element's atoms, and its marks are the means around their 10% and 90% points. Its count includes its share of the bonds, so a formally empty shell has one too.", "Energies are from the Fermi level, and states are counted down to −12 eV, or −17 for Bi 6s and Bi 6p. A shell may have gaps between its marks, so its centre is a mean and needn't be a level. Weight in a distant band can pull a mark far out, and the centre too.", "Densities of states are of both spins, and are converged to about 5%, except beside narrow peaks and in dips. Those at the Fermi level are averaged over about 0.1 eV, so beside a steep edge they take in its tail.", "The rest of the states lies in shells that aren't named, such as most elements' outer s, or in no orbital, as between the atoms. Most metals' empty p shells aren't projected on, so their neighbours' counts and shares take in part of that weight.", "The empty d shell of Sr is projected on for the shares, and not for the counts.", "The d shell of Sr is wide enough to take in part of the neighbours' states, so its weight at the Fermi level can be too high.", "These states are calculated without spin–orbit coupling, which would split Bi 6p and Pt 5d."], "structure": {"cell": {"a": 4.843, "c": 10.767}, "sites": [["Sr", "2g", 0, 0.5, 0.2353], ["Pd", "1a", 0, 0, 0], ["Pt", "1b", 0.5, 0.5, 0], ["Pt", "2g", 0, 0.5, 0.6271], ["Bi", "1c", 0.5, 0.5, 0.5], ["Bi", "1d", 0, 0, 0.5], ["Bi", "2g", 0, 0.5, 0.8766]], "relaxed_in": "r²SCAN+rVV10", "starting_structure": "a calculated one from the Alexandria database"}, "values": {"filled_shells": {"Pd 4d": {"electrons_per_atom": 9.5, "centre_eV": -2.88, "lower_mark_eV": -4.3, "upper_mark_eV": -1.5}, "Pt 5d": {"electrons_per_atom": 9.2, "centre_eV": -3.22, "lower_mark_eV": -4.7, "upper_mark_eV": -1.6}, "Bi 6s": {"electrons_per_atom": 1.8, "centre_eV": -11.31, "lower_mark_eV": -12.5, "upper_mark_eV": -4.9}, "Bi 6p": {"electrons_per_atom": 3.5, "centre_eV": -3.45, "lower_mark_eV": -5.7, "upper_mark_eV": -0.6}}, "states_at_the_fermi_level_per_eV_per_atom": 0.49, "mean_states_per_eV_per_atom_in_ranges_from_the_fermi_level": {"−1.5 to 0 eV": 0.56, "−0.3 to 0 eV": 0.5, "0 to 0.3 eV": 0.41, "0 to 1.5 eV": 0.34}, "shares_at_the_fermi_level_percent": {"Bi 6p": 41, "Pt 5d": 21, "Sr 4d": 16, "Pd 4d": 8, "Bi 6s": 5, "the rest": 10}, "states_at_the_fermi_level_per_eV_per_atom_of_its_element": {"Sr 4d": 0.39, "Pd 4d": 0.37, "Pt 5d": 0.34, "Bi 6s": 0.06, "Bi 6p": 0.51}}, "ground_state": {"method": "r²SCAN+rVV10", "program": "our DFT code", "energy_above_hull_meV_per_atom": 29, "magnetic_order": "none"}, "notes_on_the_results": {"notes": ["Within 1.5 eV of the Fermi level the density of states, per eV and atom and averaged over about 0.1 eV, is highest (0.66) at −0.95 eV. Within 1.5 eV of the Fermi level it is lowest (0.25) at +0.70 eV."]}, "run_times": {"this_property": ["Our DFT code, r²SCAN+rVV10 single point with density of states, 2 runs (10 atoms, 256 k-points, 1,176-point k-mesh for the density of states): 45 to 46 s each on 16 vCPUs (AMD EPYC).", "Of these, the runs added for the analysis of the shells (methods run: r²SCAN+rVV10) used 12 vCPU-minutes.", "Of these, the runs added for the analysis of the Fermi level (methods run: r²SCAN+rVV10) used 12 vCPU-minutes.", "A calculation may also rest on runs that weren't added for it."]}}